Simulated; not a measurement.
{"formula": "Nb5Rh", "space_group": "Cmmm", "property": "optical response and colour of a metal", "method": {"name": "r²SCAN", "program": "dft", "known_error": "In our tests on 21 metals, its reflectance near 633 nm missed the measured one by 4 percentage points in the median, but by 19 to 28 in copper, TiN and AuAl₂, and in an earlier test by 38 in VN."}, "notes": ["The spectrum is that of independent particles, without local fields or spin–orbit coupling. The free electrons' damping isn't calculated, but taken as 0.1 eV. The transitions between bands are smeared by 0.1 eV, and their lifetimes, which would smooth peaks and dips, are left out.", "A reflectance is a flat surface's at normal incidence, and the colour is that of its mirror reflection in daylight. They and ε are means over polarisations. The film is free-standing and has that mean ε, and the sunlight is AM1.5G. The sphere is far smaller than the wavelength, and a value for a range is a mean over photon energy.", "The lowest plasmon is taken as the first energy at which ε₁ rises through zero with an ε₂ under 2, or under 5 if that zero is sharp. The strongest peak of energy loss can lie far higher. Over 8 eV ε₁ often grazes zero, so the plasmon can be many eV wide, and another zero could have counted. Its energy hasn't been tested against measurement."], "values": {"unscreened_plasma_energy_of_free_electrons_eV": 5.38, "least_unscreened_plasma_energy_over_polarisations_eV": 4.53, "polarisation_of_plasmon_and_onset": "along a", "lowest_plasmon_eV": 10.95, "interband_onset_eV": null, "reflectance_percent": {"450 nm": 64, "550 nm": 67, "633 nm": 69, "650 nm": 69}, "permittivity_at_633_nm": {"ε1": -13, "ε2": 36}, "interband_ε2": {"0.5 eV": 98, "0.75 eV": 73, "1 eV": 65, "1.25 eV": 56, "1.5 eV": 48, "2 eV": 34, "3 eV": 16, "5 eV": 15}, "plasmonic_quality_−ε1/ε2_at_633_nm": 0.35, "colour_CIELAB": {"L*": 86, "a*": 0, "b*": 3, "C*": 3}, "sunlight_absorbed_by_an_opaque_piece_percent": 31, "daylight_through_a_10_nm_film_percent": 13, "width_of_hyperbolic_range_eV": 0.0, "absorption_of_a_small_sphere_in_water_um2_per_um3": {"400 to 700 nm": 10, "700 to 1350 nm": 2.7}, "mean_interband_ε2_from_800_to_2500_nm": 65}, "structure": {"cell": {"a": 4.569, "b": 9.82, "c": 4.599}, "sites": [["Nb", "2a", 0, 0, 0], ["Nb", "4i", 0, 0.3344, 0], ["Nb", "4j", 0, 0.1641, 0.5], ["Rh", "2c", 0.5, 0, 0.5]], "relaxed_in": "r²SCAN", "starting_structure": "a calculated one from the Alexandria database"}, "ground_state": {"method": "r²SCAN", "program": "dft", "energy_above_hull_meV_per_atom": 29, "magnetic_order": "none"}, "notes_on_the_results": {"notes": ["The free electrons' plasma energy is 5.38 eV (6.0 along a, 4.5 along b and 5.5 along c). The plasmon is given for light polarised along a, where the crystal conducts best. That polarisation's ε₁ first rises through zero at 3.71 eV, but with an ε₂ of 16 that is too damped to count as a plasmon. The lowest zero that is sharp, or has little loss, is the plasmon at 10.95 eV.", "For light polarised along a, the ε₂ of the transitions between bands is already over 1 at 0.3 eV, the lowest energy that is looked at, so no onset is given. A clear window, in which it stays under 1 just above the plasmon, is looked for only where the plasmon lies under 5 eV.", "At 633 nm, depending on the polarisation, it reflects 68% along a, 70% along b and 69% along c, a contrast of 3 points by the unrounded values.", "The absorption of a small sphere of it in water has no strong, clear peak between 0.5 and 5 eV, but rises to 34 μm² per μm³ by 5 eV. The sphere's plasmon needs ε₁ near −3.5 and a small ε₂.", "From 3.72 eV to 3.89 eV, ε₁ is negative for one polarisation and positive for another. But to count as hyperbolic it has to be larger in size than ε₂ in both, and no such range is 0.05 eV wide. Within that stretch it comes nearest at 3.84 eV, where ε is 0.43 + 18i along a, −2.5 + 15i along b and −1.1 + 15i along c."]}, "run_times": {"this_property": ["r²SCAN single point with independent-particle optics (6 atoms, 640 k-points, 320-point k-mesh for the optics, 104 bands, k·p interpolation between the k-points): 55 s on 4 vCPUs (Intel Xeon)."]}}